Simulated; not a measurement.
{"formula": "BaZrGe3O9", "space_group": "P-6c2", "property": "elastic stiffness", "method": {"name": "r²SCAN, from the stresses under strains of about 1% with the atoms relaxed, at 0 K", "program": "dft", "known_error": "In our tests of r²SCAN on semiconductors and insulators without moments, the bulk modulus was typically 6% from the measured one (167 crystals), and the shear modulus 4%, mostly too high (57)."}, "notes": ["The constants are the independent ones, in Voigt's notation, with x along a and y in the plane of a and b.", "The first three moduli are a polycrystal's, as Hill's means of Reuss's and Voigt's bounds, and they give the sound speeds and the Debye temperature. The hydrostatic bulk modulus is a single crystal's, in the limit of zero pressure. The minimum conductivity is Cahill's estimate of what vibrations alone would carry in the same solid fully disordered, at high temperature, and isn't the crystal's.", "An elastically stable crystal can still have unstable vibrations.", "The remaining notes are on the crystal's structure and ground state.", "The gap in r²SCAN is typically 20 to 30% too narrow, by our tests."], "structure": {"cell": {"a": 6.947, "c": 10.492}, "sites": [["Ba", "2a", 0, 0, 0], ["Zr", "2c", "1/3", "2/3", 0], ["Ge", "6k", 0.4386, 0.0428, 0.25], ["O", "6k", 0.4021, 0.2772, 0.25], ["O", "12l", 0.0979, 0.4059, 0.1118]], "relaxed_in": "r²SCAN", "starting_structure": "a calculated one from the Open Quantum Materials Database"}, "values": {"bulk_modulus_GPa": 95.8, "shear_modulus_GPa": 39.7, "young_modulus_GPa": 105, "poisson_ratio": 0.32, "elastically_stable": true, "elastic_constants_GPa": {"C11": 140, "C12": 59.4, "C13": 74.6, "C33": 175, "C44": 38.4}, "density_g_per_cm3": 4.47, "hydrostatic_bulk_modulus_GPa": 94.7, "bulk_modulus_bounds_GPa": [94.7, 96.9], "shear_modulus_bounds_GPa": [39.6, 39.8], "universal_anisotropy_index": 0.05, "bulk_over_shear_modulus": 2.41, "young_moduli_along_x_y_z_GPa": [101, 101, 119], "linear_compressibilities_along_x_y_z_per_TPa": [4.23, 4.23, 2.1], "longitudinal_sound_speed_km_per_s": 5.77, "transverse_sound_speed_km_per_s": 2.98, "mean_sound_speed_km_per_s": 3.34, "debye_temperature_K": 397, "minimum_lattice_thermal_conductivity_W_per_m_K": 1.0}, "ground_state": {"method": "r²SCAN", "program": "dft", "energy_above_hull_meV_per_atom": 12, "magnetic_order": "none"}, "run_times": {"this_property": ["r²SCAN relaxation in a fixed cell for the elastic constants, 4 runs (28 atoms, 75 k-points): from 41 s (2 steps) to 7.9 min (6 steps) on 4 vCPUs (Intel Xeon), summing to 11 min.", "r²SCAN relaxation in a fixed cell for the elastic constants (28 atoms, 75 k-points, 6 steps): 42 s on 16 vCPUs (AMD EPYC 9R45).", "Together these used 55 vCPU-minutes."]}}